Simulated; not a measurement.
{"material": "PdSn₄ on Si(110)", "family": "metallic compounds on silicon and germanium", "design": {"semiconductor": "Si", "face": "(110)", "contact": "PdSn4"}, "name": "PdSn₄ on Si(110)", "semiconductor": "Si", "semiconductor_face": "(110)", "contact": "PdSn4", "contact_structure": "relaxed from COD 1536196", "contact_space_group": "Ccce", "spin": "none, so any magnetic order is left out", "terminating_element": null, "segregated_element": null, "method": "Periodic cells of alternating semiconductor and contact, each with two interfaces and its own orientation of the contact, which takes the strain. The learned potential PET-MAD chose each cell's endings and arrangement. Our DFT code then relaxed all but the semiconductor's middle in r²SCAN (PAW, 480 eV). A barrier joins r²SCAN's Fermi level to the bulk's HSE06 band edges through the electrostatic potential in that middle, with spin–orbit coupling in the valence edge. It and the interface energy are means of the cell's two interfaces. The interface energy is against the bulk semiconductor and the strained contact, whose strain energy is the learned potential's, at the chemical potentials given, which are in the middle of any range that is left free, and against the pure element for any added atoms. That with no reservoir has each cell at the potentials that favour it least, of those that the two crystals allow. A relaxation has settled once its forces are under 0.12 eV/Å and the next step promises under 0.03 eV, or once they are under 0.35 eV/Å and two steps have gained under 0.03 eV.", "check_against_measurements": {"summary": "This method failed its comparison with measurements on such contacts. Against published barriers of 12 compound contacts on Si and Ge, half of them sputtered nitrides and most with one reading, it was 0.30 eV off (root mean square). The difference between two contacts was 0.36 eV off, which is worse than the 0.26 eV of predicting none, and had the right sign in only 7 of 18 pairs that differ by 0.2 eV or more. Three of the nitrides, including the worst miss, had an amorphous layer at the interface, which the calculation lacks, but it fails without them too. SiGe and interface energies are unchecked. So these values are this method's, and aren't known to be a real contact's.", "properties": {}}, "notes": ["every interface is clean and at 0 K; the search lets the outer 3 to 4 Å of each crystal mix, which for a reactive metal can take up most or all of the contact, as that may be only 11 Å thick", "the search is short and can miss the lowest arrangement, and the barriers have no image lowering or band bending", "the k-mesh is shifted to leave out the zone's centre, so states at a band's very edge aren't sampled; a negative barrier means that the Fermi level lies in the band, and its size is rough", "VASP supplied the band edges' small steps from the k-mesh to the true extrema, and the spin–orbit shift"], "electron_barrier_eV": 0.73, "hole_barrier_eV": 0.39, "hse06_band_gap_eV": 1.12, "interface_energy_J_per_m2": 0.6, "interface_energy_with_no_reservoir_J_per_m2": 0.85, "values_are": "means over the cells", "cells_without_a_result": 0, "barrier_standard_error_eV": 0.1, "barrier_standard_error_is": "from the 0.14 eV by which such a contact's cells usually scatter", "chemical_potentials_against_the_elements_eV": {"Si": 0.0, "Pd": -0.63, "Sn": -0.16}, "cells": [{"contact_face": "(131)", "contact_strains_percent": [6.3, -3.9], "area_angstrom2": 83.7, "formula": "Pd13Si104Sn32", "electron_barrier_eV": 0.77, "hole_barrier_eV": 0.35, "interface_energy_J_per_m2": 0.53, "k_mesh": [4, 4, 1], "largest_force_eV_per_angstrom": 0.075, "relaxation_settled": true, "thickest_mixed_layer_angstrom": 0.0, "contact_atoms": 45, "contact_atoms_over_3.6_angstrom_from_the_semiconductors": 28, "structure_from_the_learned_potential": {"lattice_angstrom": [[7.693, 5.44, 0.0], [-7.693, 5.44, 0.0], [-0.24, -2.456, 37.937]], "species": ["Sn", "Pd", "Pd", "Sn", "Sn", "Sn", "Sn", "Pd", "Pd", "Sn", "Sn", "Sn", "Sn", "Pd", "Si", "Si", "Si", "Si", "Si", "Si", "Si", "Si", "Si", "Si", "Si", "Si", "Si", "Si", "Si", "Si", "Si", "Si", "Si", "Si", "Si", "Si", "Si", "Si", "Si", "Si", "Si", "Si", "Si", "Si", "Si", "Si", "Si", "Si", "Si", "Si", "Si", "Si", "Si", "Si", "Si", "Si", "Si", "Si", "Si", "Si", "Si", "Si", "Si", "Si", "Si", "Si", "Si", "Si", "Si", "Si", "Si", "Si", "Si", "Si", "Si", "Si", "Si", "Si", "Si", "Si", "Si", "Si", "Si", "Si", "Si", "Si", "Si", "Si", "Si", "Si", "Si", "Si", "Si", "Si", "Si", "Si", "Si", "Si", "Si", "Si", "Si", "Si", "Si", "Si", "Si", "Si", "Si", "Si", "Si", "Si", "Si", "Si", "Si", "Si", "Si", "Si", "Si", "Si", "Pd", "Sn", "Sn", "Sn", "Pd", "Sn", "Pd", "Pd", "Sn", "Sn", "Sn", "Pd", "Sn", "Pd", "Sn", "Sn", "Sn", "Sn", "Sn", "Sn", "Sn", "Sn", "Pd", "Pd", "Sn", "Sn", "Sn", "Sn", "Sn", "Sn", "Sn"], "cartesian_positions_angstrom": [[-5.773, 5.833, -16.35], [4.559, 5.989, -16.218], [0.988, 8.696, -15.741], [-1.411, 7.191, -15.497], [3.637, 3.395, -15.694], [-3.855, 3.197, -15.331], [0.255, 4.041, -14.459], [1.976, 1.928, -13.991], [-1.708, 1.859, -13.996], [0.15, 10.771, -13.717], [1.477, 7.032, -13.569], [-3.691, 5.686, -13.498], [4.034, 5.584, -13.57], [-1.008, 6.062, -13.095], [1.876, 2.789, -11.758], [-1.882, 2.677, -11.716], [-1.812, 7.916, -11.66], [-0.083, 4.224, -11.569], [3.953, 3.922, -11.552], [-3.782, 4.061, -11.448], [-0.045, 9.48, -11.427], [1.93, 8.28, -11.354], [1.911, 1.418, -9.751], [5.768, 6.835, -9.699], [3.904, 5.389, -9.664], [-0.012, 0.051, -9.605], [-3.843, 5.488, -9.597], [1.958, 6.745, -9.593], [-0.002, 5.45, -9.572], [-1.904, 6.82, -9.579], [1.932, 2.712, -7.748], [-1.935, 2.728, -7.734], [0.02, 9.533, -7.696], [1.94, 8.15, -7.688], [-3.852, 4.102, -7.688], [3.855, 4.084, -7.7], [-1.911, 8.184, -7.673], [0.007, 4.062, -7.684], [1.924, 6.797, -5.762], [-1.914, 6.8, -5.766], [-1.924, 1.367, -5.791], [1.93, 1.37, -5.79], [-3.844, 5.447, -5.761], [0.007, 0.008, -5.769], [0.003, 5.434, -5.767], [3.847, 5.441, -5.772], [-3.846, 4.08, -3.846], [0.0, 9.519, -3.846], [0.0, 4.08, -3.846], [3.846, 4.08, -3.846], [-1.923, 8.159, -3.846], [1.923, 2.72, -3.846], [1.923, 8.159, -3.846], [-1.923, 2.72, -3.846], [-1.923, 6.8, -1.923], [1.923, 1.36, -1.923], [1.923, 6.8, -1.923], [-1.923, 1.36, -1.923], [-7.693, 5.44, -1.923], [3.846, 5.44, -1.923], [-3.846, 5.44, -1.923], [0.0, 5.44, -1.923], [0.0, 9.519, 0.0], [3.846, 4.08, 0.0], [-3.846, 4.08, 0.0], [0.0, 4.08, 0.0], [1.923, 2.72, 0.0], [-1.923, 2.72, 0.0], [-1.923, 8.159, 0.0], [1.923, 8.159, 0.0], [1.923, 1.36, 1.923], [-1.923, 1.36, 1.923], [-1.923, 6.8, 1.923], [1.923, 6.8, 1.923], [3.846, 5.44, 1.923], [0.0, 5.44, 1.923], [-7.693, 5.44, 1.923], [-3.846, 5.44, 1.923], [3.846, 4.08, 3.846], [0.0, 4.08, 3.846], [0.0, 9.519, 3.846], [-3.846, 4.08, 3.846], [-1.923, 2.72, 3.846], [1.923, 8.159, 3.846], [1.923, 2.72, 3.846], [-1.923, 8.159, 3.846], [-1.927, 1.352, 5.759], [1.92, 6.804, 5.765], [1.917, 1.347, 5.765], [-1.925, 6.795, 5.771], [-0.001, 5.441, 5.763], [-3.845, 5.429, 5.794], [3.837, 5.438, 5.764], [-0.009, -0.011, 5.791], [1.916, 8.184, 7.675], [3.832, 4.052, 7.668], [-1.936, 8.151, 7.7], [-1.914, 2.695, 7.687], [-0.014, 4.087, 7.687], [1.903, 2.702, 7.688], [-3.831, 4.072, 7.741], [-0.015, 9.52, 7.744], [1.926, 6.805, 9.562], [3.828, 5.443, 9.553], [-0.023, 5.497, 9.588], [5.777, 6.75, 9.598], [-5.77, 6.741, 9.59], [-1.98, 6.83, 9.656], [-3.854, 5.404, 9.71], [0.016, 10.81, 9.744], [-0.007, 3.988, 11.365], [-1.981, 2.773, 11.416], [1.922, 2.718, 11.426], [-1.972, 8.307, 11.525], [2.045, 7.988, 11.582], [3.671, 4.272, 11.576], [-3.882, 4.127, 11.734], [0.097, 9.444, 11.755], [2.958, 6.193, 13.085], [-2.146, 6.653, 13.588], [5.772, 6.71, 13.514], [0.488, 5.188, 13.618], [4.97, 4.16, 13.59], [1.83, 1.485, 13.758], [-4.05, 4.898, 14.036], [0.027, 10.327, 13.986], [1.729, 8.19, 14.511], [-1.859, 3.551, 15.424], [3.287, 5.048, 15.545], [0.983, 3.489, 15.804], [-1.496, 8.718, 15.862], [-2.53, 6.158, 16.27], [0.108, 0.907, 16.421], [-4.917, 4.77, 16.65], [0.238, 6.07, 16.759], [4.438, 7.21, 17.465], [3.2, 2.443, 17.27], [0.013, 9.098, 18.543], [-2.448, 5.19, 18.8], [0.023, 3.349, 18.56], [-4.82, 3.516, 19.062], [-1.056, 0.79, 18.962], [1.774, 6.376, 19.456], [4.241, 4.542, 19.211], [-5.801, 6.166, 19.53], [-1.392, 7.306, 20.697], [-2.63, 2.519, 20.551], [1.542, 3.656, 21.276], [6.684, 4.974, 21.368]]}, "structure_relaxed_in_r2scan": {"lattice_angstrom": [[7.693, 5.44, 0.0], [-7.693, 5.44, 0.0], [-0.291, -2.404, 37.926]], "species": ["Sn", "Pd", "Pd", "Sn", "Sn", "Sn", "Sn", "Pd", "Pd", "Sn", "Sn", "Sn", "Sn", "Pd", "Si", "Si", "Si", "Si", "Si", "Si", "Si", "Si", "Si", "Si", "Si", "Si", "Si", "Si", "Si", "Si", "Si", "Si", "Si", "Si", "Si", "Si", "Si", "Si", "Si", "Si", "Si", "Si", "Si", "Si", "Si", "Si", "Si", "Si", "Si", "Si", "Si", "Si", "Si", "Si", "Si", "Si", "Si", "Si", "Si", "Si", "Si", "Si", "Si", "Si", "Si", "Si", "Si", "Si", "Si", "Si", "Si", "Si", "Si", "Si", "Si", "Si", "Si", "Si", "Si", "Si", "Si", "Si", "Si", "Si", "Si", "Si", "Si", "Si", "Si", "Si", "Si", "Si", "Si", "Si", "Si", "Si", "Si", "Si", "Si", "Si", "Si", "Si", "Si", "Si", "Si", "Si", "Si", "Si", "Si", "Si", "Si", "Si", "Si", "Si", "Si", "Si", "Si", "Si", "Pd", "Sn", "Sn", "Sn", "Pd", "Sn", "Pd", "Pd", "Sn", "Sn", "Sn", "Pd", "Sn", "Pd", "Sn", "Sn", "Sn", "Sn", "Sn", "Sn", "Sn", "Sn", "Pd", "Pd", "Sn", "Sn", "Sn", "Sn", "Sn", "Sn", "Sn"], "cartesian_positions_angstrom": [[-5.727, 5.774, -16.368], [4.638, 5.981, -16.178], [0.977, 8.694, -15.712], [-1.423, 7.206, -15.461], [3.626, 3.436, -15.681], [-3.818, 3.175, -15.301], [0.353, 4.136, -14.435], [1.923, 1.912, -14.016], [-1.644, 1.858, -13.972], [0.153, 10.714, -13.726], [1.496, 7.063, -13.557], [-3.71, 5.709, -13.478], [4.051, 5.625, -13.522], [-1.022, 6.079, -13.057], [1.864, 2.781, -11.752], [-1.908, 2.659, -11.696], [-1.833, 7.926, -11.629], [-0.095, 4.176, -11.577], [3.938, 3.914, -11.537], [-3.802, 4.049, -11.452], [-0.067, 9.487, -11.42], [1.906, 8.286, -11.336], [1.908, 1.407, -9.755], [5.75, 6.836, -9.684], [3.889, 5.385, -9.657], [-0.029, 0.057, -9.601], [-3.849, 5.475, -9.597], [1.944, 6.739, -9.59], [-0.012, 5.441, -9.589], [-1.915, 6.811, -9.567], [1.926, 2.709, -7.756], [-1.946, 2.731, -7.727], [0.01, 9.534, -7.694], [1.929, 8.15, -7.689], [-3.863, 4.1, -7.683], [3.846, 4.078, -7.698], [-1.917, 8.181, -7.668], [0.001, 4.058, -7.695], [1.919, 6.796, -5.763], [-1.918, 6.798, -5.764], [-1.93, 1.366, -5.79], [1.926, 1.372, -5.795], [-3.849, 5.449, -5.76], [0.004, 0.01, -5.769], [-0.0, 5.432, -5.773], [3.842, 5.44, -5.773], [-3.846, 4.08, -3.846], [0.0, 9.519, -3.846], [0.0, 4.08, -3.846], [3.846, 4.08, -3.846], [-1.923, 8.159, -3.846], [1.923, 2.72, -3.846], [1.923, 8.159, -3.846], [-1.923, 2.72, -3.846], [-1.923, 6.8, -1.923], [1.923, 1.36, -1.923], [1.923, 6.8, -1.923], [-1.923, 1.36, -1.923], [-7.693, 5.44, -1.923], [3.846, 5.44, -1.923], [-3.846, 5.44, -1.923], [0.0, 5.44, -1.923], [0.0, 9.519, 0.0], [3.846, 4.08, 0.0], [-3.846, 4.08, 0.0], [0.0, 4.08, 0.0], [1.923, 2.72, 0.0], [-1.923, 2.72, 0.0], [-1.923, 8.159, 0.0], [1.923, 8.159, 0.0], [1.923, 1.36, 1.923], [-1.923, 1.36, 1.923], [-1.923, 6.8, 1.923], [1.923, 6.8, 1.923], [3.846, 5.44, 1.923], [0.0, 5.44, 1.923], [-7.693, 5.44, 1.923], [-3.846, 5.44, 1.923], [3.846, 4.08, 3.846], [0.0, 4.08, 3.846], [0.0, 9.519, 3.846], [-3.846, 4.08, 3.846], [-1.923, 2.72, 3.846], [1.923, 8.159, 3.846], [1.923, 2.72, 3.846], [-1.923, 8.159, 3.846], [-1.92, 1.349, 5.757], [1.924, 6.805, 5.772], [1.921, 1.346, 5.766], [-1.921, 6.795, 5.772], [0.004, 5.442, 5.762], [-3.84, 5.429, 5.794], [3.843, 5.438, 5.765], [-0.003, -0.013, 5.794], [1.919, 8.182, 7.688], [3.842, 4.056, 7.673], [-1.925, 8.153, 7.698], [-1.905, 2.695, 7.68], [-0.001, 4.081, 7.682], [1.916, 2.7, 7.689], [-3.823, 4.065, 7.736], [-0.009, 9.523, 7.751], [1.935, 6.804, 9.582], [3.843, 5.445, 9.561], [-0.005, 5.486, 9.584], [5.784, 6.762, 9.597], [-5.747, 6.726, 9.585], [-1.962, 6.813, 9.64], [-3.836, 5.387, 9.705], [0.018, 10.817, 9.752], [0.017, 3.962, 11.349], [-1.974, 2.769, 11.428], [1.956, 2.707, 11.414], [-1.975, 8.302, 11.499], [2.041, 8.039, 11.587], [3.708, 4.251, 11.559], [-3.864, 4.142, 11.736], [0.098, 9.446, 11.746], [2.939, 6.164, 13.03], [-2.159, 6.592, 13.528], [5.816, 6.698, 13.534], [0.441, 5.17, 13.59], [5.005, 4.169, 13.609], [1.824, 1.55, 13.762], [-4.115, 4.91, 14.04], [0.102, 10.345, 14.001], [1.692, 8.11, 14.502], [-1.907, 3.576, 15.414], [3.27, 5.079, 15.503], [0.972, 3.519, 15.767], [-1.37, 8.639, 15.825], [-2.604, 6.185, 16.231], [0.087, 0.968, 16.448], [-4.993, 4.798, 16.62], [0.162, 6.043, 16.799], [4.418, 7.2, 17.511], [3.175, 2.468, 17.307], [-0.015, 9.11, 18.521], [-2.477, 5.224, 18.773], [0.052, 3.349, 18.546], [-4.851, 3.545, 19.019], [-1.03, 0.797, 18.996], [1.774, 6.407, 19.476], [4.268, 4.55, 19.218], [-5.829, 6.157, 19.557], [-1.422, 7.35, 20.659], [-2.623, 2.562, 20.49], [1.592, 3.719, 21.286], [6.741, 5.047, 21.427]]}}, {"contact_face": "(201)", "contact_strains_percent": [6.8, -5.8], "area_angstrom2": 83.7, "formula": "Pd12Si105Sn34", "electron_barrier_eV": 0.7, "hole_barrier_eV": 0.42, "interface_energy_J_per_m2": 0.66, "k_mesh": [4, 4, 1], "largest_force_eV_per_angstrom": 0.041, "relaxation_settled": true, "thickest_mixed_layer_angstrom": 0.3, "contact_atoms": 46, "contact_atoms_over_3.6_angstrom_from_the_semiconductors": 29, "structure_from_the_learned_potential": {"lattice_angstrom": [[7.693, 5.44, 0.0], [-7.693, 5.44, 0.0], [0.774, 2.5, 38.426]], "species": ["Sn", "Sn", "Sn", "Sn", "Pd", "Sn", "Pd", "Pd", "Sn", "Sn", "Si", "Sn", "Sn", "Si", "Si", "Si", "Si", "Si", "Si", "Si", "Si", "Si", "Si", "Si", "Si", "Si", "Si", "Si", "Si", "Si", "Si", "Si", "Si", "Si", "Si", "Si", "Si", "Si", "Si", "Si", "Si", "Si", "Si", "Si", "Si", "Si", "Si", "Si", "Si", "Si", "Si", "Si", "Si", "Si", "Si", "Si", "Si", "Si", "Si", "Si", "Si", "Si", "Si", "Si", "Si", "Si", "Si", "Si", "Si", "Si", "Si", "Si", "Si", "Si", "Si", "Si", "Si", "Si", "Si", "Si", "Si", "Si", "Si", "Si", "Si", "Si", "Si", "Si", "Si", "Si", "Si", "Si", "Si", "Si", "Si", "Si", "Si", "Si", "Si", "Si", "Si", "Si", "Si", "Si", "Si", "Si", "Si", "Si", "Si", "Si", "Si", "Si", "Si", "Si", "Si", "Si", "Si", "Sn", "Pd", "Sn", "Sn", "Sn", "Pd", "Pd", "Pd", "Sn", "Sn", "Sn", "Sn", "Sn", "Pd", "Sn", "Sn", "Sn", "Pd", "Sn", "Sn", "Sn", "Sn", "Pd", "Sn", "Sn", "Sn", "Sn", "Pd", "Sn", "Sn", "Sn", "Sn", "Pd", "Sn"], "cartesian_positions_angstrom": [[-1.653, 5.912, -16.343], [0.34, 3.606, -15.253], [-0.801, 8.762, -15.329], [-3.286, 3.283, -15.414], [-5.945, 4.28, -15.245], [3.356, 2.894, -14.926], [-1.459, 1.861, -14.06], [-2.049, 6.988, -13.827], [1.833, 7.227, -13.799], [4.233, 5.586, -13.77], [-0.184, 5.552, -13.463], [-4.107, 5.419, -13.504], [0.67, 0.559, -13.178], [-1.868, 2.674, -11.769], [-1.874, 8.12, -11.716], [3.86, 3.997, -11.616], [1.848, 2.663, -11.639], [-0.015, 4.14, -11.56], [0.019, 9.56, -11.43], [1.919, 8.218, -11.394], [-3.798, 3.988, -11.375], [5.772, 6.822, -9.734], [-1.892, 6.852, -9.682], [3.86, 5.409, -9.685], [-0.01, 5.442, -9.605], [-5.77, 6.835, -9.628], [1.93, 6.753, -9.588], [-3.818, 5.491, -9.586], [7.688, 5.472, -9.544], [-1.935, 2.713, -7.751], [-1.911, 8.168, -7.716], [1.936, 8.162, -7.688], [3.864, 4.094, -7.718], [-0.007, 4.071, -7.698], [1.936, 2.737, -7.695], [-3.838, 4.101, -7.684], [0.01, 9.526, -7.658], [1.928, 6.796, -5.768], [-1.918, 6.806, -5.782], [-1.924, 1.371, -5.795], [1.93, 1.367, -5.772], [-3.842, 5.446, -5.759], [0.002, 0.012, -5.753], [-0.002, 5.436, -5.774], [3.853, 5.44, -5.779], [-3.846, 4.08, -3.846], [0.0, 9.519, -3.846], [0.0, 4.08, -3.846], [3.846, 4.08, -3.846], [-1.923, 8.159, -3.846], [1.923, 2.72, -3.846], [1.923, 8.159, -3.846], [-1.923, 2.72, -3.846], [-1.923, 6.8, -1.923], [1.923, 1.36, -1.923], [1.923, 6.8, -1.923], [-1.923, 1.36, -1.923], [-7.693, 5.44, -1.923], [3.846, 5.44, -1.923], [-3.846, 5.44, -1.923], [0.0, 5.44, -1.923], [0.0, 9.519, 0.0], [3.846, 4.08, 0.0], [-3.846, 4.08, 0.0], [0.0, 4.08, 0.0], [1.923, 2.72, 0.0], [-1.923, 2.72, 0.0], [-1.923, 8.159, 0.0], [1.923, 8.159, 0.0], [1.923, 1.36, 1.923], [-1.923, 1.36, 1.923], [-1.923, 6.8, 1.923], [1.923, 6.8, 1.923], [3.846, 5.44, 1.923], [0.0, 5.44, 1.923], [-7.693, 5.44, 1.923], [-3.846, 5.44, 1.923], [3.846, 4.08, 3.846], [0.0, 4.08, 3.846], [0.0, 9.519, 3.846], [-3.846, 4.08, 3.846], [-1.923, 2.72, 3.846], [1.923, 8.159, 3.846], [1.923, 2.72, 3.846], [-1.923, 8.159, 3.846], [-1.928, 1.339, 5.744], [1.932, 6.795, 5.775], [1.912, 1.362, 5.773], [-1.929, 6.818, 5.803], [-0.012, 5.45, 5.764], [-3.846, 5.455, 5.749], [3.843, 5.419, 5.799], [-0.002, -0.016, 5.78], [-3.827, 4.099, 7.658], [0.007, 9.489, 7.702], [-1.938, 2.684, 7.659], [1.948, 8.158, 7.701], [1.89, 2.734, 7.694], [-0.034, 4.09, 7.68], [3.826, 4.067, 7.756], [-1.93, 8.157, 7.772], [5.752, 6.662, 9.521], [-3.83, 5.537, 9.53], [1.928, 6.793, 9.628], [-0.019, 5.495, 9.577], [1.885, 1.355, 9.594], [0.024, 10.794, 9.648], [3.791, 5.352, 9.751], [-1.896, 6.909, 9.803], [-1.949, 2.815, 11.19], [-3.902, 4.026, 11.281], [-0.029, 4.063, 11.402], [1.923, 8.117, 11.572], [1.726, 2.514, 11.634], [0.132, 9.693, 11.764], [3.815, 3.995, 11.78], [-1.818, 8.234, 11.91], [-3.929, 5.694, 13.218], [-6.85, 6.079, 13.27], [-1.765, 1.456, 13.303], [2.383, 6.411, 13.619], [-0.28, 5.28, 13.7], [2.812, 2.65, 13.738], [4.496, 4.787, 13.968], [-2.063, 7.237, 14.169], [-5.542, 4.266, 15.025], [6.875, 5.201, 15.461], [0.564, 2.809, 15.242], [-2.643, 2.896, 15.797], [-0.168, 7.86, 15.938], [2.474, 7.297, 16.175], [3.81, 2.996, 16.204], [-2.279, 5.742, 16.72], [-5.827, 5.767, 17.509], [-0.669, 1.623, 17.493], [4.355, 5.727, 17.388], [0.842, 5.743, 17.884], [2.393, 8.473, 18.65], [-1.19, 8.438, 18.785], [-3.748, 7.134, 18.716], [1.335, 3.008, 18.931], [-2.28, 2.945, 19.338], [7.039, 5.72, 19.954], [3.414, 5.697, 20.325], [0.85, 7.0, 20.453], [-1.7, 5.722, 20.129], [-5.314, 5.662, 20.674], [-3.85, 8.348, 21.267], [0.297, 3.188, 22.016], [-2.198, 1.716, 21.831], [3.023, 8.405, 21.765]]}, "structure_relaxed_in_r2scan": {"lattice_angstrom": [[7.693, 5.44, 0.0], [-7.693, 5.44, 0.0], [0.828, 2.519, 38.391]], "species": ["Sn", "Sn", "Sn", "Sn", "Pd", "Sn", "Pd", "Pd", "Sn", "Sn", "Si", "Sn", "Sn", "Si", "Si", "Si", "Si", "Si", "Si", "Si", "Si", "Si", "Si", "Si", "Si", "Si", "Si", "Si", "Si", "Si", "Si", "Si", "Si", "Si", "Si", "Si", "Si", "Si", "Si", "Si", "Si", "Si", "Si", "Si", "Si", "Si", "Si", "Si", "Si", "Si", "Si", "Si", "Si", "Si", "Si", "Si", "Si", "Si", "Si", "Si", "Si", "Si", "Si", "Si", "Si", "Si", "Si", "Si", "Si", "Si", "Si", "Si", "Si", "Si", "Si", "Si", "Si", "Si", "Si", "Si", "Si", "Si", "Si", "Si", "Si", "Si", "Si", "Si", "Si", "Si", "Si", "Si", "Si", "Si", "Si", "Si", "Si", "Si", "Si", "Si", "Si", "Si", "Si", "Si", "Si", "Si", "Si", "Si", "Si", "Si", "Si", "Si", "Si", "Si", "Si", "Si", "Si", "Sn", "Pd", "Sn", "Sn", "Sn", "Pd", "Pd", "Pd", "Sn", "Sn", "Sn", "Sn", "Sn", "Pd", "Sn", "Sn", "Sn", "Pd", "Sn", "Sn", "Sn", "Sn", "Pd", "Sn", "Sn", "Sn", "Sn", "Pd", "Sn", "Sn", "Sn", "Sn", "Pd", "Sn"], "cartesian_positions_angstrom": [[-1.683, 5.876, -16.346], [0.294, 3.602, -15.256], [-0.829, 8.736, -15.33], [-3.309, 3.277, -15.423], [-5.99, 4.287, -15.23], [3.298, 2.853, -14.92], [-1.49, 1.85, -14.051], [-2.065, 6.954, -13.819], [1.834, 7.247, -13.753], [4.2, 5.589, -13.769], [-0.176, 5.583, -13.44], [-4.157, 5.414, -13.489], [0.649, 0.57, -13.15], [-1.86, 2.675, -11.759], [-1.859, 8.116, -11.71], [3.874, 3.985, -11.621], [1.857, 2.662, -11.631], [0.002, 4.143, -11.565], [0.023, 9.554, -11.421], [1.94, 8.233, -11.359], [-3.776, 3.994, -11.363], [5.777, 6.819, -9.734], [-1.875, 6.852, -9.681], [3.87, 5.406, -9.686], [0.0, 5.435, -9.601], [-5.768, 6.824, -9.627], [1.938, 6.742, -9.58], [-3.803, 5.504, -9.586], [7.688, 5.467, -9.533], [-1.936, 2.716, -7.756], [-1.904, 8.17, -7.717], [1.944, 8.163, -7.689], [3.869, 4.09, -7.719], [-0.004, 4.065, -7.695], [1.941, 2.736, -7.7], [-3.835, 4.105, -7.686], [0.014, 9.522, -7.65], [1.929, 6.798, -5.769], [-1.918, 6.805, -5.784], [-1.926, 1.372, -5.798], [1.931, 1.368, -5.774], [-3.841, 5.447, -5.759], [0.003, 0.014, -5.751], [-0.001, 5.436, -5.775], [3.854, 5.44, -5.78], [-3.846, 4.08, -3.846], [0.0, 9.519, -3.846], [0.0, 4.08, -3.846], [3.846, 4.08, -3.846], [-1.923, 8.159, -3.846], [1.923, 2.72, -3.846], [1.923, 8.159, -3.846], [-1.923, 2.72, -3.846], [-1.923, 6.8, -1.923], [1.923, 1.36, -1.923], [1.923, 6.8, -1.923], [-1.923, 1.36, -1.923], [-7.693, 5.44, -1.923], [3.846, 5.44, -1.923], [-3.846, 5.44, -1.923], [0.0, 5.44, -1.923], [0.0, 9.519, 0.0], [3.846, 4.08, 0.0], [-3.846, 4.08, 0.0], [0.0, 4.08, 0.0], [1.923, 2.72, 0.0], [-1.923, 2.72, 0.0], [-1.923, 8.159, 0.0], [1.923, 8.159, 0.0], [1.923, 1.36, 1.923], [-1.923, 1.36, 1.923], [-1.923, 6.8, 1.923], [1.923, 6.8, 1.923], [3.846, 5.44, 1.923], [0.0, 5.44, 1.923], [-7.693, 5.44, 1.923], [-3.846, 5.44, 1.923], [3.846, 4.08, 3.846], [0.0, 4.08, 3.846], [0.0, 9.519, 3.846], [-3.846, 4.08, 3.846], [-1.923, 2.72, 3.846], [1.923, 8.159, 3.846], [1.923, 2.72, 3.846], [-1.923, 8.159, 3.846], [-1.928, 1.339, 5.746], [1.929, 6.796, 5.775], [1.914, 1.362, 5.774], [-1.929, 6.819, 5.802], [-0.013, 5.449, 5.763], [-3.844, 5.454, 5.746], [3.842, 5.421, 5.799], [0.001, -0.012, 5.778], [-3.828, 4.096, 7.654], [0.004, 9.496, 7.703], [-1.936, 2.684, 7.663], [1.944, 8.163, 7.697], [1.895, 2.734, 7.693], [-0.033, 4.084, 7.676], [3.828, 4.066, 7.752], [-1.929, 8.162, 7.769], [5.753, 6.657, 9.532], [-3.828, 5.541, 9.517], [1.926, 6.797, 9.622], [-0.017, 5.498, 9.562], [1.894, 1.367, 9.6], [0.03, 10.804, 9.651], [3.786, 5.353, 9.746], [-1.897, 6.907, 9.792], [-1.948, 2.827, 11.187], [-3.899, 4.035, 11.275], [-0.023, 4.071, 11.394], [1.921, 8.128, 11.563], [1.725, 2.521, 11.64], [0.124, 9.685, 11.765], [3.81, 3.988, 11.763], [-1.821, 8.24, 11.878], [-3.931, 5.682, 13.217], [-6.895, 6.08, 13.276], [-1.813, 1.488, 13.326], [2.384, 6.439, 13.601], [-0.26, 5.287, 13.685], [2.798, 2.636, 13.757], [4.443, 4.807, 13.958], [-2.057, 7.23, 14.163], [-5.597, 4.26, 14.991], [6.874, 5.204, 15.438], [0.543, 2.834, 15.258], [-2.639, 2.893, 15.867], [-0.171, 7.824, 15.931], [2.473, 7.297, 16.171], [3.793, 3.018, 16.203], [-2.311, 5.73, 16.736], [-5.854, 5.704, 17.52], [-0.678, 1.607, 17.506], [4.372, 5.726, 17.382], [0.87, 5.736, 17.902], [2.397, 8.453, 18.658], [-1.198, 8.472, 18.8], [-3.742, 7.158, 18.672], [1.363, 2.977, 18.856], [-2.287, 2.928, 19.328], [7.073, 5.751, 19.975], [3.425, 5.734, 20.33], [0.867, 6.975, 20.433], [-1.691, 5.709, 20.058], [-5.237, 5.685, 20.637], [-3.817, 8.381, 21.234], [0.355, 3.194, 21.983], [-2.159, 1.753, 21.864], [3.048, 8.43, 21.778]]}}], "notes_on_the_results": {"notes": ["the search could add or remove atoms at the chemical potentials given, as if from a reservoir, and the interface energy includes what that gained; had the two crystals been their only source, with pure elements left over, the same cells would give 0.85 J/m², or less if those elements reacted in turn"]}, "run_times": ["structure search with the learned potential PET-MAD, 2 runs (149 to 151 atoms): 632 to 634 s each on 16 vCPUs (AMD EPYC).", "r²SCAN relaxation in our DFT code, 2 runs (149 to 151 atoms): 99 to 152 s each on 16 vCPUs (AMD EPYC).", "r²SCAN single point in our DFT code (149 atoms): 755 s on 16 vCPUs (AMD EPYC).", "r²SCAN single point in our DFT code (151 atoms): 254 s on 16 vCPUs (Intel Xeon)."]}